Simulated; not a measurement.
{"formula": "Ag3Cl4F", "space_group": "Cc", "property": "band gap", "method": {"name": "HSE06, without phonons or spin–orbit coupling", "program": "dft", "known_error": "We have no test on such magnets, and in our tests on 44 magnetic insulators of 3d metals HSE06 missed the measured gap by 0.7 eV on average."}, "notes": ["Whether the gap is direct is judged in the zone of the magnetic cell, which is twice as large as the crystal's primitive cell and folds its bands.", "The remaining notes are on the crystal's structure and ground state.", "r²SCAN+rVV10 can choose the wrong magnetic order, or give one to a crystal that really has none."], "caution": "The crystal's structure or ground state is in some doubt; see the notes after the results.", "structure": {"cell": {"a": 12.121, "b": 6.288, "c": 10.022, "beta": 114.62}, "sites": [["Ag", "4a", 0, 0.0048, 0], ["Ag", "4a", 0.1519, 0.5084, 0.7367], ["Ag", "4a", 0.2533, 0.0155, 0.4331], ["Cl", "4a", 0.0489, 0.1742, 0.2787], ["Cl", "4a", 0.1524, 0.2893, 0.987], ["Cl", "4a", 0.2489, 0.205, 0.6869], ["Cl", "4a", 0.453, 0.1358, 0.0785], ["F", "4a", 0.3159, 0.3215, 0.381]], "relaxed_in": "r²SCAN+rVV10", "starting_structure": "a calculated one from the Alexandria database"}, "values": {"band_gap_eV": 0.98, "gap_type": "direct", "least_direct_gap_eV": 0.98, "sizes_of_the_largest_moments_within_atomic_spheres_μB": {"Ag": 0.4, "Cl": 0.15}}, "ground_state": {"method": "r²SCAN+rVV10", "program": "dft", "energy_above_hull_meV_per_atom": 43, "band_gap_eV": 0.11, "magnetic_order": "antiferromagnetic", "kind_of_order_is_decided_in_this_method": false}, "notes_on_the_results": {"notes": ["The remaining notes are on the crystal's structure and ground state.", "The crystal's relaxation moved far from the starting structure.", "Started from a learned potential's guess instead, DFT relaxes the crystal into another form, with space group Cc and 20.99 Å³ per atom, which is 14 meV per atom lower.", "Another structure of this formula, one from Alexandria in space group Cc too but with its atoms arranged differently, lies 14 meV per atom below the crystal."]}, "run_times": {"this_property": ["HSE06 single point with band energies, 2 runs (32 atoms, 12 k-points, spin-polarised): 3.6 min (bands at 10 k-points) and 4.7 min (bands at 5 k-points) on 32 vCPUs (Intel Xeon).", "PBEsol+U single point (32 atoms, 9 k-points, spin-polarised): 34 s on 4 vCPUs (Intel Xeon).", "HSE06 single point (32 atoms, 12 k-points, spin-polarised): 2.3 min on 32 vCPUs (Intel Xeon).", "Together these used 5.7 vCPU-hours."]}}